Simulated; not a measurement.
{"formula": "Ag2ZnSnS4", "space_group": "I-4", "property": "band gap's change with temperature", "method": {"name": "the non-adiabatic theory of Allen, Heine and Cardona, with r²SCAN's electrons and harmonic phonons from displaced atoms in a supercell, and a learned potential's thermal expansion", "program": "VASP 6.6.1, with our DFT code for the Born charges, the electronic permittivity and the expansion's effect on the gap; UPET 0.3.1 for the learned potentials; phonopy 4.13.0 to test the phonons; and our own scripts for the force constants, the longest polar waves, Fröhlich's estimate and the expansion", "known_error": "In our tests on tetrahedral group IV, III–V and II–VI semiconductors, 12 slopes near 300 K were typically 12% off measurement, mostly too gentle, and 15 zero-point shifts 40% off (most against the values in Miglio et al., arXiv:2011.12765), mostly too large in size, but other crystals may err far more: in LiH the method missed nearly all of the gap's measured fall from 0 to 300 K."}, "notes": ["Each shift, and each change of the cell, is from the static crystal, whose atoms are at rest. A band edge's shift is positive upward in energy. The edges' wave vectors are the ground state's, and a real or warm crystal may order its valleys otherwise. Excitons, spin–orbit coupling and the phonons' anharmonicity are left out.", "The thermal expansion is by the quasi-harmonic approximation to first order, in the learned potential PET-OMAD, on a structure that the potential relaxed and DFT didn't. Its strains are put on the cell that is given, and DFT gives their effect on the gap.", "Such potentials' expansions are typically 10 to 20% off measurement, and sometimes far more, and they often err on which axis expands more.", "The phonons were calculated in one supercell, of 64 atoms and with one wave vector for its electrons, and interpolated to a mesh of 16×16×16, with a correction for longer polar waves.", "The interpolation has the atoms' dipoles but not their quadrupoles, which overstates the piezoelectric coupling to sound, and can steepen the gap's fall by a few hundredths of a meV/K.", "Fröhlich's binding, αħω, is what the field of the polar phonons alone would give a carrier at its band edge, and is only for comparison. Its mass is the square of the mean of √m over directions and over the edge's bands, a polar phonon's energy from the edge.", "The gap at 300 K is the ground state's gap without spin–orbit coupling plus the shift, so it has that gap's error.", "The remaining notes are on the crystal's structure and ground state.", "r²SCAN puts Cu's and Ag's filled d levels too high, so such a compound's gap is typically 0.6 to 1.1 eV too narrow, and can close."], "caution": "Some of these results are doubtful; see the notes after them.", "structure": {"cell": {"a": 5.818, "c": 10.861}, "sites": [["Ag", "2a", 0, 0, 0], ["Ag", "2c", 0, 0.5, 0.25], ["Zn", "2b", 0, 0, 0.5], ["Sn", "2d", 0, 0.5, 0.75], ["S", "8g", 0.2238, 0.2448, 0.6213]], "relaxed_in": "r²SCAN", "starting_structure": "a calculated one from the Alexandria database"}, "values": {"slope_at_300_K_meV_per_K": -0.14, "zero_point_shift_meV": -76, "shift_at_300_K_meV": -85, "change_from_0_to_300_K_meV": -9, "band_gap_at_300_K_in_r²SCAN_eV": 0.87, "by_vibrations_at_a_fixed_lattice": {"slope_at_300_K_meV_per_K": -0.11, "zero_point_shift_meV": -67, "shift_at_300_K_meV": -73}, "by_thermal_expansion": {"slope_at_300_K_meV_per_K": -0.02, "zero_point_shift_meV": -9, "shift_at_300_K_meV": -11}, "valence_edge_at_a_fixed_lattice": {"at": "Γ", "slope_at_300_K_meV_per_K": -0.04, "zero_point_shift_meV": 31, "shift_at_300_K_meV": 9}, "conduction_edge_at_a_fixed_lattice": {"at": "Γ", "slope_at_300_K_meV_per_K": -0.15, "zero_point_shift_meV": -36, "shift_at_300_K_meV": -64}, "frohlich_coupling": {"hole": 0.71, "electron": 0.36}, "frohlich_binding_meV": {"hole": 24, "electron": 12}, "frohlich_mass_m_e": {"hole": 0.61, "electron": 0.16}, "mean_electronic_permittivity": 6.8, "mean_static_permittivity": 9.7, "mean_polar_phonon_meV": 33, "mean_phonon_meV": 22, "rms_displacement_along_one_axis_pm": {"S": {"0 K": 5.4, "300 K": 12.2}, "Zn": {"0 K": 5.1, "300 K": 12.6}, "Ag": {"0 K": 5.7, "300 K": 18.1}, "Sn": {"0 K": 4.0, "300 K": 10.6}}, "volume_change_in_a_learned_potential_percent": {"0 K": 0.53, "300 K": 0.67}, "axes_change_at_300_K_in_a_learned_potential_percent": {"a": 0.19, "c": 0.3}}, "ground_state": {"method": "r²SCAN", "program": "our DFT code", "energy_above_hull_meV_per_atom": 0, "band_gap_eV": 0.96, "band_gap_with_spin_orbit_eV": 0.95, "magnetic_order": "none"}, "notes_on_the_results": {"notes": ["A second learned potential, PET-MAD, gives its own expansion, likewise of a structure that it relaxed, which moves the gap by −7 meV at 0 K and −9 meV at 300 K, with a slope of −0.022 meV/K.", "Halving that mesh moves the shifts at 0 and 300 K by 11 and 0 meV, and the slope by 0.04 meV/K.", "Ag moves so far that anharmonicity, which is left out, probably matters at 300 K.", "In VASP's runs for the vibrations, the gap between the wave vectors of the ground state's edges is 0.95 eV before any shift.", "The real gap of some compounds of Ag or divalent Sn widens with warming. If this is such a crystal, even the slope's sign may be wrong. After our tests, and with our DFT code, this method gave PbTe +0.03 meV/K in all and −0.08 at a fixed lattice, against a measured +0.3 to +0.5 (quoted in arXiv:1809.02643)."]}, "run_times": {"this_property": ["Our DFT code, r²SCAN single point, 8 runs (8 atoms): from 10 s (128 k-points) to 15 s (200 k-points) on 4 vCPUs (AMD EPYC), summing to 1.8 min.", "Our DFT code, r²SCAN DFPT permittivity and Born charges with their ground state (8 atoms, 128 k-points, 432-point k-mesh for the density and further k-points of its own for the field's response): 83 s on 16 vCPUs (AMD EPYC).", "The learned potential PET-OMAD, relaxation, and quasi-harmonic phonons in supercells (8-atom unit cell): 1.8 min on 4 vCPUs (AMD EPYC).", "Our DFT code, r²SCAN single point with band energies, 7 runs (8 atoms, 128 k-points, bands at 44 k-points): 14 to 18 s each on 4 vCPUs (AMD EPYC), summing to 1.8 min.", "The learned potential PET-MAD, relaxation, and quasi-harmonic phonons in supercells (8-atom unit cell): 2.6 min on 4 vCPUs (AMD EPYC)."]}}